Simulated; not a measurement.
{"formula": "Pb2ZnO2Br2", "space_group": "C2/m", "property": "Bader charges", "method": {"name": "r²SCAN+rVV10, with Bader's analysis of the density", "program": "our DFT code", "known_error": "In our tests on over 100 crystals, our DFT code's and VASP's mean charges of an element differed by 0.01 e in the median, and by about 0.3 e at most, in perchlorates, where our DFT code's match a calculation with all the electrons."}, "notes": ["A Bader charge is not an oxidation state: in a salt it's usually smaller, and in an alloy it also counts how the atoms share the space.", "Our own script averages the atoms' charges, and gives any maximum of the density on a bond between two like atoms of a non-metal or metalloid to those atoms.", "The values leave out spin–orbit coupling.", "The remaining notes are on the crystal's structure and ground state.", "The gap in r²SCAN+rVV10 is typically 20 to 30% too narrow, by our tests.", "With spin–orbit coupling a gap in r²SCAN+rVV10 is usually too narrow, so it needn't be nearer the real one than the gap without."], "structure": {"cell": {"a": 11.595, "b": 3.871, "c": 7.792, "beta": 121.82}, "sites": [["Pb", "4i", 0.19, 0, 0.7668], ["Zn", "2a", 0, 0, 0], ["O", "4i", 0.1799, 0, 0.0595], ["Br", "4i", 0.4344, 0, 0.6947]], "relaxed_in": "r²SCAN+rVV10", "starting_structure": "a calculated one from the Alexandria database"}, "values": {"mean_charges_e": {"Pb": 1.31, "Zn": 1.21, "O": -1.24, "Br": -0.68}, "mean_basin_volumes_Å3": {"Pb": 23.3, "Zn": 11.1, "O": 13.4, "Br": 32.0}}, "ground_state": {"method": "r²SCAN+rVV10", "program": "our DFT code", "energy_above_hull_meV_per_atom": 17, "magnetic_order": "none"}, "run_times": {"this_property": ["Our DFT code, r²SCAN+rVV10 single point with Bader charges (7 atoms, 288 k-points): 25 s on 4 vCPUs (Intel Xeon)."]}}